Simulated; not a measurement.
{"material": "amorphous Mg₀.₈Nb₀.₂O₁.₁₁N₀.₁₂ on monolayer MoTe₂", "family": "amorphous insulators on monolayer channels", "design": {"channel": "MoTe2", "host": "Mg", "guest": "Nb", "share": 0.2, "nitrogen": 0.1}, "what": "one periodic stack of amorphous Mg₀.₈Nb₀.₂O₁.₁₁N₀.₁₂ and monolayer MoTe₂, with two interfaces", "formula": "Mg60Mo12Nb15H8N9O88Te24", "method": "A stack is periodic, with one perfect trigonal prismatic sheet of 12 formula units between the two faces of a film of the insulator. The film was melted and quenched alone by the learned potential PET-MAD, with every mass set to 25 u, and four hydrogens on each face, which extra anions balance (two H₂O in an oxide). Restraints kept it within 21 Å, the anions apart, and each hydrogen on an anion near its face. That potential, with D3's dispersion, laid the sheet on the film and set the stack's height. Then r²SCAN+rVV10 relaxed its atoms for up to about eight steps at Γ, and r²SCAN at one other k-point lined up the sheet and the film's middle by the potentials at their atoms. The insulator's edges are medians over 6 cells of the glass alone, which PET-MAD quenched and r²SCAN relaxed. They are from PBE0 with 1/ε∞ of exact exchange, in one snapshot of PET-MAD's zero-point and 300 K vibrations. The sheet is cut from the 2H crystal, as r²SCAN+rVV10 relaxes that. Its edges are the free sheet's in HSE06, each moved as spin–orbit coupling moves r²SCAN's. The code is our DFT code, but for the crystal, the spin–orbit shifts and the glass's ε∞, which are VASP's.", "check_against_measurements": {"summary": "This method failed its check, against 20 barriers for holes by photoemission on MoS₂ and WS₂ of one or more layers. A change of insulator was 1.31 eV off (root mean square), where 0.5 was allowed and predicting no change gives 1.28. The values were 1.0 eV off, and the worst, one each of TiO₂ and ZnO, 2.5 eV. Three changes of channel on silica were 0.95 eV off, against 0.57. Six conduction edges by internal photoemission were from 0.4 eV too low to 1.4 eV too high. These figures are from before hydrogen was tethered to the anions in the melt. The channel's gap, which the barrier for electrons subtracts, is unchecked, as are the density, the permittivity and the bonds.", "properties": {}}, "caveats": ["The barriers rest on the dipoles of the film's faces, which the potential and the assumed amount of hydrogen set, and the standard errors leave that out. The potential feels no long-range field, and nothing keeps a film unpolarised. So a stack's barriers are for the film's middle, between faces whose own can differ by 2 eV. An insulator that is grown on a sheet may meet it quite differently, and its screening of the sheet's gap isn't included.", "A stack has a gap if r²SCAN gives it over 0.3 eV at its one k-point. The others are averaged in, and the mean is unsound if they are the majority.", "By our own rule, a cell is partly crystallised if its cations' strongest Bragg peak is over half a perfect crystal's. Glassy ones have 0.15 to 0.4 of it, and some lie between.", "The hybrid's gaps of these glasses can miss those of real films by about 2 eV either way. Silica's is 9.9 eV against a measured 8.9 (Afanas'ev and Stesmans, 2000).", "The quick quench leaves defects in some films, such as molecules of water, or silicon with under four anions."], "this_stack": {"electron_barrier_ev": 2.621, "hole_barrier_ev": 1.417, "r2scan_gap_at_one_k_point_ev": 1.297}, "mean_of_all_stacks": {"electron_barrier_ev": 2.104, "hole_barrier_ev": 1.933, "percent_with_a_gap": 100.0}, "partly_crystallised": false, "strongest_bragg_peak_of_the_cations": 0.194, "closest_pair_across_without_hydrogen": {"atoms": "Te–O", "angstrom": 2.88}, "hydrogens_on_no_anion": 0, "oxygens_with_two_or_more_hydrogens": 0, "quench_ps": 15.3, "structure_from_learned_potential": {"lattice_angstrom": [[12.271, 0.0, 0.0], [-6.135, 10.627, 0.0], [0.0, 0.0, 26.665]], "sites_fractional": [["Mo", 0.1578, 0.6605, 0.0653], ["Te", 0.8245, 0.3271, 0.9964], ["Te", 0.8226, 0.3286, 0.1298], ["Mo", 0.324, 0.9934, 0.0647], ["Te", 0.9927, 0.6593, 0.9976], ["Te", 0.9898, 0.6605, 0.1316], ["Mo", 0.1601, 0.1613, 0.0633], ["Te", 0.8254, 0.8272, 0.9968], ["Te", 0.8251, 0.8271, 0.1311], ["Mo", 0.3257, 0.4937, 0.0642], ["Te", 0.9915, 0.1605, 0.9964], ["Te", 0.994, 0.1603, 0.1302], ["Mo", 0.4915, 0.8274, 0.065], ["Te", 0.1581, 0.4945, 0.9973], ["Te", 0.1577, 0.4917, 0.1311], ["Mo", 0.492, 0.3285, 0.0637], ["Te", 0.1591, 0.9938, 0.9964], ["Te", 0.158, 0.9945, 0.1313], ["Mo", 0.6579, 0.6609, 0.064], ["Te", 0.3253, 0.3285, 0.9961], ["Te", 0.3263, 0.3267, 0.1309], ["Mo", 0.8258, 0.9942, 0.0641], ["Te", 0.4911, 0.6613, 0.9971], ["Te", 0.4922, 0.6606, 0.1319], ["Mo", 0.6579, 0.1602, 0.0638], ["Te", 0.3239, 0.826, 0.9979], ["Te", 0.3253, 0.8283, 0.1323], ["Mo", 0.824, 0.4948, 0.0636], ["Te", 0.4896, 0.1594, 0.9976], ["Te", 0.4919, 0.1614, 0.1312], ["Mo", 0.9922, 0.8274, 0.064], ["Te", 0.6582, 0.4951, 0.9958], ["Te", 0.6581, 0.4945, 0.131], ["Mo", 0.9904, 0.3267, 0.0637], ["Te", 0.6579, 0.9915, 0.9974], ["Te", 0.6598, 0.9953, 0.1316], ["Mg", 0.0859, 0.0441, 0.753], ["O", 0.2153, 0.3136, 0.2485], ["O", 0.1536, 0.0015, 0.694], ["Nb", 0.731, 0.6836, 0.3694], ["O", 0.1707, 0.8962, 0.5062], ["Mg", 0.161, 0.6067, 0.6432], ["O", 0.2825, 0.5627, 0.4356], ["Mg", 0.0799, 0.3415, 0.2279], ["Mg", 0.7501, 0.9238, 0.4034], ["Mg", 0.4045, 0.5298, 0.6403], ["Mg", 0.2185, 0.6505, 0.3006], ["O", 0.6737, 0.7705, 0.7692], ["O", 0.9482, 0.2408, 0.623], ["Nb", 0.0761, 0.7878, 0.8242], ["Mg", 0.3396, 0.9093, 0.4876], ["Mg", 0.9928, 0.0509, 0.5759], ["Nb", 0.2921, 0.5837, 0.5538], ["O", 0.3269, 0.15, 0.2885], ["O", 0.8071, 0.4459, 0.7663], ["O", 0.6337, 0.9193, 0.5663], ["O", 0.8674, 0.2188, 0.326], ["N", 0.3949, 0.8634, 0.4215], ["Mg", 0.4207, 0.131, 0.5469], ["O", 0.0751, 0.7649, 0.7487], ["O", 0.4626, 0.8153, 0.7735], ["Mg", 0.915, 0.4349, 0.8222], ["O", 0.9135, 0.8993, 0.7349], ["O", 0.6122, 0.0498, 0.7971], ["O", 0.5866, 0.4823, 0.8083], ["Mg", 0.5504, 0.3268, 0.6477], ["Nb", 0.1638, 0.8596, 0.5765], ["O", 0.0703, 0.1922, 0.7292], ["O", 0.8786, 0.7195, 0.8114], ["O", 0.5421, 0.2399, 0.7938], ["O", 0.6234, 0.261, 0.6998], ["O", 0.3372, 0.4, 0.339], ["Mg", 0.2931, 0.9064, 0.3692], ["Mg", 0.7465, 0.1111, 0.8521], ["Mg", 0.0424, 0.9708, 0.3811], ["O", 0.0106, 0.4044, 0.4747], ["O", 0.6248, 0.4552, 0.5104], ["O", 0.1308, 0.0564, 0.4451], ["Mg", 0.7295, 0.839, 0.5846], ["Mg", 0.763, 0.4538, 0.3487], ["Mg", 0.5484, 0.5849, 0.7582], ["O", 0.3876, 0.2542, 0.6852], ["Mg", 0.4179, 0.9468, 0.7886], ["Mg", 0.0065, 0.4179, 0.3275], ["O", 0.1526, 0.1778, 0.612], ["O", 0.3492, 0.2423, 0.5292], ["O", 0.098, 0.4546, 0.7697], ["O", 0.9986, 0.6908, 0.5625], ["O", 0.0906, 0.5879, 0.3606], ["O", 0.3963, 0.2223, 0.8767], ["O", 0.8915, 0.0873, 0.4287], ["Nb", 0.7954, 0.2515, 0.2707], ["Mg", 0.7021, 0.2261, 0.7665], ["Mg", 0.5095, 0.4283, 0.3578], ["Mg", 0.8087, 0.2995, 0.464], ["Mg", 0.2547, 0.1208, 0.6427], ["O", 0.2582, 0.9114, 0.8245], ["O", 0.3897, 0.9989, 0.7229], ["Mg", 0.255, 0.3985, 0.4044], ["O", 0.8153, 0.4372, 0.4176], ["O", 0.8838, 0.6983, 0.4706], ["O", 0.0384, 0.6196, 0.8264], ["O", 0.83, 0.4424, 0.514], ["Nb", 0.4606, 0.8543, 0.5767], ["O", 0.8543, 0.6424, 0.3416], ["Mg", 0.8988, 0.7265, 0.7377], ["O", 0.2814, 0.1798, 0.7822], ["O", 0.0855, 0.3716, 0.3831], ["O", 0.2797, 0.7952, 0.5523], ["O", 0.7009, 0.9728, 0.7138], ["O", 0.4564, 0.0599, 0.3587], ["O", 0.7619, 0.4809, 0.6317], ["Mg", 0.4789, 0.7531, 0.4473], ["Nb", 0.1164, 0.5247, 0.4271], ["O", 0.0613, 0.9572, 0.8213], ["Mg", 0.761, 0.5476, 0.8259], ["O", 0.6474, 0.7353, 0.6484], ["Mg", 0.4146, 0.3404, 0.8176], ["O", 0.7642, 0.9644, 0.8315], ["O", 0.3483, 0.4369, 0.778], ["Mg", 0.0721, 0.5973, 0.7435], ["O", 0.8593, 0.2586, 0.8157], ["Mg", 0.7081, 0.4106, 0.5641], ["Mg", 0.0334, 0.7117, 0.3435], ["Mg", 0.9888, 0.9149, 0.662], ["O", 0.6362, 0.9377, 0.4535], ["Nb", 0.2677, 0.5147, 0.7378], ["N", 0.6552, 0.5307, 0.41], ["O", 0.6385, 0.1491, 0.8941], ["O", 0.9006, 0.2519, 0.2217], ["O", 0.1975, 0.7992, 0.302], ["O", 0.6285, 0.9398, 0.3524], ["Mg", 0.9711, 0.1844, 0.3686], ["Mg", 0.781, 0.0265, 0.5008], ["O", 0.4451, 0.6244, 0.7113], ["Mg", 0.583, 0.2584, 0.8642], ["O", 0.0371, 0.9137, 0.5905], ["O", 0.0343, 0.1939, 0.5322], ["Mg", 0.7589, 0.8517, 0.6988], ["O", 0.3909, 0.0976, 0.4692], ["Nb", 0.7605, 0.5261, 0.4624], ["Nb", 0.6374, 0.906, 0.7781], ["Mg", 0.6496, 0.1346, 0.5613], ["Nb", 0.6953, 0.6098, 0.6396], ["Mg", 0.2121, 0.8802, 0.7008], ["Mg", 0.4077, 0.16, 0.741], ["N", 0.095, 0.132, 0.3401], ["N", 0.3343, 0.4608, 0.5623], ["Mg", 0.8195, 0.3974, 0.6884], ["Mg", 0.8634, 0.8744, 0.808], ["O", 0.856, 0.9265, 0.5316], ["O", 0.7639, 0.4206, 0.8704], ["O", 0.8743, 0.7252, 0.666], ["O", 0.5735, 0.244, 0.585], ["Nb", 0.2969, 0.1818, 0.4592], ["Mg", 0.6296, 0.398, 0.7509], ["N", 0.2362, 0.4188, 0.6818], ["O", 0.8524, 0.4162, 0.2943], ["N", 0.6197, 0.1533, 0.256], ["O", 0.9918, 0.5301, 0.6764], ["Nb", 0.818, 0.1196, 0.6612], ["O", 0.1487, 0.7695, 0.6406], ["O", 0.3986, 0.2753, 0.4059], ["Mg", 0.4188, 0.7631, 0.6905], ["O", 0.7499, 0.6812, 0.5746], ["O", 0.116, 0.8587, 0.3863], ["Mg", 0.0661, 0.7894, 0.4531], ["O", 0.2244, 0.2966, 0.4633], ["O", 0.1344, 0.477, 0.275], ["Mg", 0.0973, 0.2581, 0.6576], ["Mg", 0.2118, 0.2788, 0.5491], ["Mg", 0.475, 0.4264, 0.5452], ["N", 0.6155, 0.6262, 0.3131], ["N", 0.3556, 0.6681, 0.6153], ["Mg", 0.2703, 0.2876, 0.7284], ["Nb", 0.2394, 0.2305, 0.3047], ["O", 0.6034, 0.7325, 0.3994], ["O", 0.2995, 0.0211, 0.5995], ["O", 0.6457, 0.1691, 0.4284], ["Mg", 0.9731, 0.3075, 0.5467], ["Mg", 0.9525, 0.6356, 0.633], ["Mg", 0.5255, 0.2159, 0.4016], ["Mg", 0.546, 0.7537, 0.3311], ["Mg", 0.2437, 0.0649, 0.8381], ["O", 0.8581, 0.8595, 0.3776], ["O", 0.798, 0.1917, 0.5224], ["O", 0.4328, 0.7233, 0.5185], ["Mg", 0.9051, 0.7894, 0.5377], ["O", 0.1021, 0.6514, 0.4617], ["O", 0.1066, 0.5045, 0.5686], ["Mg", 0.0109, 0.561, 0.5243], ["O", 0.5317, 0.4697, 0.6168], ["Mg", 0.3062, 0.4922, 0.2821], ["N", 0.3911, 0.6802, 0.2893], ["Mg", 0.9816, 0.2718, 0.7632], ["Mg", 0.4945, 0.1721, 0.3], ["O", 0.6471, 0.5406, 0.7093], ["O", 0.587, 0.3273, 0.3392], ["Nb", 0.5589, 0.997, 0.4023], ["Mg", 0.5267, 0.0745, 0.6709], ["O", 0.0452, 0.7935, 0.8959], ["Mg", 0.0445, 0.1526, 0.4652], ["O", 0.4674, 0.9044, 0.6444], ["O", 0.2434, 0.6592, 0.7137], ["O", 0.4807, 0.0028, 0.541], ["O", 0.8405, 0.2351, 0.7138], ["O", 0.8625, 0.985, 0.6412], ["O", 0.6851, 0.1178, 0.6322], ["H", 0.5842, 0.0741, 0.2347], ["H", 0.6429, 0.6158, 0.2783], ["H", 0.2148, 0.8554, 0.2743], ["H", 0.4219, 0.7309, 0.2568], ["H", 0.0164, 0.8481, 0.9085], ["H", 0.3792, 0.2388, 0.9104], ["H", 0.7878, 0.4343, 0.9053], ["H", 0.5913, 0.0937, 0.921]]}, "structure_after_r2scan": {"lattice_angstrom": [[12.271, 0.0, 0.0], [-6.135, 10.627, 0.0], [0.0, 0.0, 26.665]], "sites_fractional": [["Mo", 0.1204, 0.6195, 0.0637], ["Te", 0.7891, 0.2871, 0.9963], ["Te", 0.786, 0.2875, 0.1292], ["Mo", 0.2883, 0.9525, 0.0641], ["Te", 0.9561, 0.6195, 0.995], ["Te", 0.9542, 0.6194, 0.1313], ["Mo", 0.1213, 0.1199, 0.0634], ["Te", 0.789, 0.786, 0.9956], ["Te", 0.7883, 0.7853, 0.1303], ["Mo", 0.291, 0.4538, 0.063], ["Te", 0.9545, 0.1189, 0.9954], ["Te", 0.955, 0.1187, 0.131], ["Mo", 0.4539, 0.7843, 0.0638], ["Te", 0.1214, 0.4526, 0.9963], ["Te", 0.1223, 0.451, 0.1294], ["Mo", 0.4554, 0.285, 0.0632], ["Te", 0.1234, 0.9547, 0.9967], ["Te", 0.1209, 0.9528, 0.1311], ["Mo", 0.6204, 0.6195, 0.0629], ["Te", 0.2883, 0.2859, 0.9962], ["Te", 0.2899, 0.2858, 0.1306], ["Mo", 0.7891, 0.9527, 0.0632], ["Te", 0.4549, 0.6203, 0.9952], ["Te", 0.4554, 0.6189, 0.1314], ["Mo", 0.6201, 0.1191, 0.063], ["Te", 0.2874, 0.7856, 0.9963], ["Te", 0.2878, 0.7854, 0.1315], ["Mo", 0.789, 0.4556, 0.0628], ["Te", 0.453, 0.1171, 0.9965], ["Te", 0.4553, 0.1196, 0.1317], ["Mo", 0.9556, 0.7851, 0.0629], ["Te", 0.6209, 0.4528, 0.9955], ["Te", 0.6214, 0.4532, 0.1306], ["Mo", 0.9539, 0.2841, 0.0633], ["Te", 0.6209, 0.9514, 0.9964], ["Te", 0.6219, 0.9531, 0.1308], ["Mg", 0.0886, 0.0492, 0.7528], ["O", 0.2244, 0.3207, 0.2492], ["O", 0.1604, 0.0104, 0.6941], ["Nb", 0.7395, 0.6911, 0.371], ["O", 0.1849, 0.9088, 0.5064], ["Mg", 0.1716, 0.6155, 0.6443], ["O", 0.2922, 0.5724, 0.4351], ["Mg", 0.0843, 0.3439, 0.2329], ["Mg", 0.7593, 0.9328, 0.4029], ["Mg", 0.4142, 0.5402, 0.642], ["Mg", 0.2272, 0.6596, 0.3014], ["O", 0.6813, 0.7842, 0.7709], ["O", 0.9535, 0.2516, 0.6233], ["Nb", 0.0769, 0.793, 0.8226], ["Mg", 0.3507, 0.9193, 0.4868], ["Mg", 0.0004, 0.0608, 0.5763], ["Nb", 0.3014, 0.5918, 0.5549], ["O", 0.3369, 0.1583, 0.2865], ["O", 0.8127, 0.4523, 0.7676], ["O", 0.6417, 0.9332, 0.5659], ["O", 0.8865, 0.2262, 0.3204], ["N", 0.4049, 0.8714, 0.4206], ["Mg", 0.4279, 0.1384, 0.5464], ["O", 0.0742, 0.7704, 0.7482], ["O", 0.4686, 0.8243, 0.7747], ["Mg", 0.9224, 0.444, 0.8228], ["O", 0.917, 0.9028, 0.7343], ["O", 0.6163, 0.0613, 0.7981], ["O", 0.5912, 0.4921, 0.8078], ["Mg", 0.5561, 0.3313, 0.6465], ["Nb", 0.1731, 0.8695, 0.5766], ["O", 0.0727, 0.1986, 0.7291], ["O", 0.8813, 0.7249, 0.811], ["O", 0.5465, 0.2527, 0.7936], ["O", 0.6304, 0.2715, 0.6998], ["O", 0.3468, 0.4114, 0.339], ["Mg", 0.3012, 0.9139, 0.3691], ["Mg", 0.7503, 0.1214, 0.8532], ["Mg", 0.0504, 0.9784, 0.3821], ["O", 0.0215, 0.4138, 0.4749], ["O", 0.6358, 0.4639, 0.5114], ["O", 0.1353, 0.0633, 0.4466], ["Mg", 0.7369, 0.8516, 0.5853], ["Mg", 0.7702, 0.4608, 0.3494], ["Mg", 0.5633, 0.6014, 0.7587], ["O", 0.3951, 0.2641, 0.6857], ["Mg", 0.4205, 0.9531, 0.7886], ["Mg", 0.0146, 0.4276, 0.3283], ["O", 0.1592, 0.1878, 0.6131], ["O", 0.3569, 0.2503, 0.5288], ["O", 0.1044, 0.4627, 0.7704], ["O", 0.0087, 0.7024, 0.5619], ["O", 0.0988, 0.5973, 0.3609], ["O", 0.4004, 0.2287, 0.8766], ["O", 0.9003, 0.0975, 0.4276], ["Nb", 0.8059, 0.2606, 0.2689], ["Mg", 0.7089, 0.2373, 0.7668], ["Mg", 0.5185, 0.4361, 0.3586], ["Mg", 0.8185, 0.3075, 0.4634], ["Mg", 0.261, 0.1294, 0.6427], ["O", 0.2603, 0.9176, 0.8244], ["O", 0.3956, 0.0072, 0.7231], ["Mg", 0.2639, 0.4082, 0.4043], ["O", 0.8289, 0.448, 0.4178], ["O", 0.8928, 0.7078, 0.4705], ["O", 0.0459, 0.6273, 0.8263], ["O", 0.842, 0.4524, 0.5141], ["Nb", 0.4665, 0.8606, 0.5771], ["O", 0.8617, 0.6493, 0.342], ["Mg", 0.8866, 0.7203, 0.7359], ["O", 0.2846, 0.185, 0.7818], ["O", 0.0932, 0.3799, 0.3831], ["O", 0.2877, 0.8022, 0.5521], ["O", 0.7096, 0.9863, 0.7157], ["O", 0.464, 0.0664, 0.3581], ["O", 0.7696, 0.489, 0.6312], ["Mg", 0.4873, 0.7608, 0.4476], ["Nb", 0.1255, 0.5343, 0.4275], ["O", 0.064, 0.9629, 0.8219], ["Mg", 0.7648, 0.5535, 0.8263], ["O", 0.6559, 0.7444, 0.6488], ["Mg", 0.4207, 0.3469, 0.8164], ["O", 0.768, 0.9748, 0.8336], ["O", 0.3482, 0.4399, 0.7793], ["Mg", 0.0786, 0.6052, 0.7437], ["O", 0.8658, 0.2678, 0.8174], ["Mg", 0.7177, 0.4143, 0.5639], ["Mg", 0.0407, 0.7201, 0.3444], ["Mg", 0.9952, 0.9221, 0.6621], ["O", 0.6444, 0.9458, 0.4528], ["Nb", 0.2739, 0.522, 0.739], ["N", 0.6643, 0.5367, 0.4108], ["O", 0.6362, 0.1531, 0.896], ["O", 0.909, 0.2653, 0.2175], ["O", 0.2042, 0.807, 0.3022], ["O", 0.6386, 0.9473, 0.3512], ["Mg", 0.9832, 0.1936, 0.3678], ["Mg", 0.7868, 0.0343, 0.5006], ["O", 0.4535, 0.6323, 0.7132], ["Mg", 0.5862, 0.2659, 0.864], ["O", 0.0468, 0.9246, 0.59], ["O", 0.0432, 0.2042, 0.5325], ["Mg", 0.7632, 0.8629, 0.6994], ["O", 0.4041, 0.1112, 0.4674], ["Nb", 0.7713, 0.5345, 0.463], ["Nb", 0.6429, 0.9177, 0.7797], ["Mg", 0.6562, 0.1369, 0.5616], ["Nb", 0.7084, 0.6219, 0.6387], ["Mg", 0.2164, 0.8877, 0.701], ["Mg", 0.4129, 0.168, 0.7411], ["N", 0.1084, 0.1406, 0.3406], ["N", 0.3447, 0.4703, 0.5627], ["Mg", 0.8273, 0.4043, 0.6878], ["Mg", 0.866, 0.88, 0.8075], ["O", 0.8632, 0.9368, 0.5317], ["O", 0.7662, 0.4262, 0.8715], ["O", 0.8878, 0.7348, 0.6627], ["O", 0.5805, 0.2501, 0.5849], ["Nb", 0.3025, 0.1893, 0.4586], ["Mg", 0.6383, 0.411, 0.7499], ["N", 0.2429, 0.4288, 0.6826], ["O", 0.8589, 0.4214, 0.2949], ["N", 0.6294, 0.1577, 0.2561], ["O", 0.0, 0.5374, 0.6767], ["Nb", 0.8251, 0.1301, 0.6623], ["O", 0.1586, 0.7781, 0.6404], ["O", 0.3982, 0.2769, 0.4025], ["Mg", 0.4269, 0.7709, 0.6914], ["O", 0.7573, 0.6927, 0.5745], ["O", 0.1249, 0.8672, 0.3872], ["Mg", 0.0765, 0.7994, 0.4543], ["O", 0.2335, 0.3056, 0.4629], ["O", 0.1429, 0.4857, 0.2759], ["Mg", 0.1032, 0.2694, 0.6575], ["Mg", 0.2206, 0.2877, 0.5498], ["Mg", 0.4854, 0.4346, 0.5464], ["N", 0.6242, 0.6328, 0.314], ["N", 0.3641, 0.6775, 0.6163], ["Mg", 0.2728, 0.2932, 0.7285], ["Nb", 0.2528, 0.2402, 0.3058], ["O", 0.6127, 0.74, 0.4001], ["O", 0.3084, 0.0305, 0.6004], ["O", 0.6566, 0.1777, 0.4264], ["Mg", 0.9802, 0.3163, 0.547], ["Mg", 0.9638, 0.6435, 0.6322], ["Mg", 0.5292, 0.2199, 0.4023], ["Mg", 0.5551, 0.7605, 0.3313], ["Mg", 0.2468, 0.0717, 0.8377], ["O", 0.8669, 0.8672, 0.378], ["O", 0.8052, 0.2001, 0.5223], ["O", 0.4422, 0.7315, 0.5194], ["Mg", 0.9126, 0.8003, 0.5376], ["O", 0.1135, 0.6619, 0.4621], ["O", 0.1161, 0.514, 0.5689], ["Mg", 0.0223, 0.5722, 0.5244], ["O", 0.542, 0.4791, 0.6199], ["Mg", 0.3163, 0.5013, 0.2819], ["N", 0.4001, 0.6888, 0.2891], ["Mg", 0.9869, 0.2802, 0.764], ["Mg", 0.5043, 0.1799, 0.3001], ["O", 0.6831, 0.5741, 0.7139], ["O", 0.5947, 0.3339, 0.3396], ["Nb", 0.568, 0.0047, 0.401], ["Mg", 0.5323, 0.0821, 0.6708], ["O", 0.0393, 0.7896, 0.8958], ["Mg", 0.0518, 0.1633, 0.4655], ["O", 0.4763, 0.9128, 0.645], ["O", 0.2516, 0.6687, 0.7151], ["O", 0.4862, 0.0098, 0.5408], ["O", 0.8469, 0.2464, 0.715], ["O", 0.8676, 0.9946, 0.6413], ["O", 0.6925, 0.1281, 0.633], ["H", 0.5927, 0.0701, 0.2408], ["H", 0.657, 0.6247, 0.28], ["H", 0.2229, 0.8648, 0.2749], ["H", 0.4312, 0.7447, 0.2579], ["H", 0.0153, 0.8513, 0.9038], ["H", 0.3803, 0.244, 0.91], ["H", 0.7919, 0.4436, 0.9061], ["H", 0.5695, 0.0783, 0.9111]]}, "definitions": "The barrier for holes is the channel's valence edge less the insulator's, and that for electrons is the insulator's conduction edge less the channel's. By our own rule, the glass's valence edge passes over one filled level for every 20 anions, which in oxides usually puts it 0.2 to 0.7 eV under the highest, and with nitrogen can put it further. Its conduction edge passes over up to as many empty levels that are spread over fewer than ten atoms.", "run_times": ["r²SCAN and HSE06 on the channel in our DFT code, 2 runs (3 to 12 atoms): 17 to 235 s each on 16 vCPUs (AMD EPYC, Intel Xeon).", "melt, quench and vibrations of the glass with PET-MAD, 6 runs (123 atoms): 2,647 to 3,826 s each on 4 vCPUs (AMD EPYC).", "r²SCAN relaxation of the glass in our DFT code, 6 runs (123 atoms): 185 to 620 s each on 16 vCPUs (AMD EPYC).", "levels of the glass in our DFT code, once with HSE06 and twice with dielectric-dependent PBE0, 6 runs (123 atoms): 442 to 707 s each on 16 vCPUs (AMD EPYC, Intel Xeon).", "melt and quench of the film with PET-MAD, 16 runs (180 atoms): 2,513 to 4,135 s each on 4 vCPUs (AMD EPYC).", "relaxation of the sheet on the film with PET-MAD and D3, 16 runs (216 atoms): 531 to 1,102 s each on 4 vCPUs (AMD EPYC).", "r²SCAN+rVV10 relaxation of the stack in our DFT code, 16 runs (216 atoms): 117 to 343 s each on 16 vCPUs (AMD EPYC, Intel Xeon)."]}